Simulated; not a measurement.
{"formula": "Na2ZnB6O11", "space_group": "C2/c", "property": "dielectric response", "method": {"name": "r²SCAN perturbation theory, at 0 K", "program": "dft", "known_error": "In our tests against measurements, in r²SCAN, electronic permittivities of main-group and closed-shell compounds were typically 4% too high (65 crystals), and static ones under 20 were 4% off (85, mostly measured at room temperature)."}, "notes": ["The indices and the reflectance, at normal incidence, hold well below the gap and above the vibrations, and the polarisability is by Clausius and Mossotti's relation. A single permittivity is a mean over directions, and the single index and the reflectance follow from the mean electronic permittivity. The principal indices are listed lowest first, and the birefringence is their spread.", "Tensors have x along a and y in the plane of a and b, and a Born tensor is that of the atom at its site's listed position, with a row for each direction of the field. An element's sites are numbered in the structure's order.", "The listed frequencies are harmonic, at Γ and transverse, with each degenerate set given once. Stability away from Γ wasn't calculated.", "The remaining notes are on the crystal's structure and ground state.", "The gap in r²SCAN is typically 20 to 30% too narrow, by our tests."], "values": {"static_permittivity": 6.67, "electronic_permittivity": 2.49, "ionic_permittivity": 4.18, "refractive_index": 1.58, "principal_refractive_indices": [1.536, 1.575, 1.624], "birefringence": 0.088, "reflectance_below_the_gap": 0.05, "electronic_polarisability_Å3_per_formula_unit": 16.6, "static_permittivity_tensor": [[9.01, 0, 0.2], [0, 5.7, 0], [0.2, 0, 5.29]], "electronic_permittivity_tensor": [[2.37, 0, -0.06], [0, 2.48, 0], [-0.06, 0, 2.62]], "born_charges_e": [{"site": "Na", "mean": 1.13, "tensor": [[1.1, -0.06, -0.01], [-0.05, 1.18, 0.02], [0.01, 0.02, 1.11]]}, {"site": "Zn", "mean": 1.96, "tensor": [[1.62, 0, -0.14], [0, 1.98, 0], [-0.3, 0, 2.28]]}, {"site": "B1", "mean": 1.96, "tensor": [[1.23, 0.68, -0.1], [0.68, 1.65, -0.05], [0.16, 0.41, 2.99]]}, {"site": "B2", "mean": 2.5, "tensor": [[2.5, -0.43, 0.02], [-0.2, 2.45, -0.46], [-0.27, -0.11, 2.55]]}, {"site": "B3", "mean": 2.1, "tensor": [[1.7, -0.99, -0.28], [-1.04, 2.24, -0.26], [-0.07, -0.44, 2.35]]}, {"site": "O1", "mean": -1.73, "tensor": [[-2.52, 0, 0.24], [0, -1.56, 0], [0.5, 0, -1.1]]}, {"site": "O2", "mean": -1.55, "tensor": [[-1.03, -0.08, -0.04], [-0.1, -1.2, 0.08], [-0.14, -0.19, -2.42]]}, {"site": "O3", "mean": -1.57, "tensor": [[-1.01, -0.12, 0.37], [-0.19, -1.25, 0.14], [0.33, 0.03, -2.44]]}, {"site": "O4", "mean": -1.47, "tensor": [[-1.09, -0.55, -0.13], [-0.55, -1.55, -0.55], [-0.25, -0.64, -1.78]]}, {"site": "O5", "mean": -1.64, "tensor": [[-1.37, 0.79, -0.2], [0.79, -2.06, 0.62], [-0.2, 0.6, -1.48]]}, {"site": "O6", "mean": -1.57, "tensor": [[-1.58, -0.43, 0.33], [-0.6, -1.65, 0.28], [0.33, 0.17, -1.47]]}], "infrared_active_frequencies_cm-1": [41, 95, 118, 125, 136, 138, 151, 162, 176, 180, 182, 195, 200, 212, 228, 243, 283, 290, 304, 318, 388, 397, 437, 462, 464, 527, 542, 576, 598, 631, 635, 674, 676, 688, 697, 717, 740, 762, 766, 854, 896, 927, 933, 957, 1002, 1045, 1072, 1085, 1108, 1260, 1263, 1322, 1378, 1401, 1421, 1477, 1523], "permittivity_that_each_adds": [1.25, 0.02, 0.0, 0.18, 0.43, 0.22, 0.1, 0.07, 0.09, 0.03, 0.14, 0.01, 0.23, 0.12, 0.07, 0.12, 0.0, 0.01, 0.0, 0.02, 0.0, 0.03, 0.0, 0.0, 0.0, 0.01, 0.0, 0.01, 0.02, 0.0, 0.01, 0.0, 0.0, 0.02, 0.05, 0.0, 0.07, 0.01, 0.01, 0.04, 0.0, 0.01, 0.02, 0.13, 0.13, 0.09, 0.01, 0.03, 0.03, 0.06, 0.08, 0.06, 0.01, 0.04, 0.03, 0.04, 0.0], "other_optical_frequencies_cm-1": [45, 72, 72, 98, 120, 121, 141, 142, 148, 157, 159, 163, 169, 174, 193, 200, 207, 224, 226, 282, 286, 322, 323, 384, 406, 440, 456, 458, 523, 542, 576, 598, 637, 644, 664, 672, 711, 721, 724, 743, 766, 769, 858, 884, 925, 935, 959, 1003, 1063, 1073, 1106, 1112, 1251, 1271, 1339, 1361, 1406, 1422, 1434, 1484], "highest_polar_longitudinal_frequency_cm-1": 1545}, "structure": {"cell": {"a": 10.679, "b": 7.397, "c": 11.443, "beta": 111.96}, "sites": [["Na", "8f", 0.1441, 0.0874, 0.0352], ["Zn", "4e", 0, 0.3663, 0.25], ["B", "8f", 0.0931, 0.2981, 0.5118], ["B", "8f", 0.1188, 0.2937, 0.7361], ["B", "8f", 0.2356, 0.476, 0.1517], ["O", "4e", 0, 0.6274, 0.25], ["O", "8f", 0.022, 0.2351, 0.3962], ["O", "8f", 0.084, 0.2078, 0.6131], ["O", "8f", 0.1772, 0.4493, 0.5315], ["O", "8f", 0.1863, 0.1711, 0.8413], ["O", "8f", 0.2095, 0.453, 0.7496]], "relaxed_in": "r²SCAN", "starting_structure": "a calculated one from the Materials Project"}, "ground_state": {"method": "r²SCAN", "program": "dft", "energy_above_hull_meV_per_atom": 8, "magnetic_order": "none"}, "notes_on_the_results": {"notes": ["Of the 4.18 that the ions add to the mean permittivity, 1.25 comes from the vibration at 41 cm⁻¹ (kinetic energy 58% Zn and 34% O) and 0.43 from that at 136 cm⁻¹ (44% O, 40% Na and 10% Zn). The polar vibrations' mean frequency, weighted by what each adds and taken over inverse squares, is 71 cm⁻¹.", "The lowest optical vibration's kinetic energy is 58% Zn and 34% O, and the highest one's 71% B and 29% O.", "The structure's symmetry forbids piezoelectricity.", "The remaining notes are on the crystal's structure and ground state.", "The crystal's relaxation began in space group Cc with 40 atoms in the primitive cell, and ended within 0.03 Å of the higher symmetry of space group C2/c."]}, "run_times": {"this_property": ["r²SCAN DFPT Γ-point phonons, permittivity and Born charges with their ground state (40 atoms, 30 k-points, further k-points of its own for the field's response): 97 s on 16 vCPUs (AMD EPYC)."]}}